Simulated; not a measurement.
{"material": "amorphous Sc₀.₆Si₀.₄O₁.₇ on GaN", "family": "amorphous insulators on GaN and silicon carbide", "design": {"channel": "GaN", "host": "Sc", "guest": "Si", "share": 0.4, "nitrogen": 0}, "what": "one periodic stack of amorphous Sc₀.₆Si₀.₄O₁.₇ and GaN(0001), with two interfaces", "formula": "Ga120Sc26H18N120O82Si17", "method": "Quenched from the melt with the learned potential PET-MAD, and partly relaxed in r²SCAN with the channel's inner planes held. The barriers use this stack's line-up, HSE06 edges for the channel, and dielectric-dependent PBE0 edges for the vibrating glass. The channel is two mirrored halves, whose backs are capped with hydrogen and face each other across a gap.", "check_against_measurements": {"summary": "Barriers for holes were compared with 18 photoemission values from three groups, mostly of simple oxides on GaN. A change of insulator within one group's values was 0.63 eV off, against 1.03 eV for predicting no change, but among the metal oxides alone it was hardly better than predicting no change. Barriers for electrons failed the same check (1.6 eV off, no better than no change), and oxynitrides, the interface's own dipole and the other properties are unchecked.", "properties": {"barrier for holes": {"bar": "missed, with an error in a change of 0.63 eV, where 0.5 was allowed and predicting no change gives 1.03", "least_change_taken_as_resolved": "0.65 eV"}}, "failed": {"barrier for electrons": "an error in a change of 1.63 eV, against a bar of 0.50 and 1.60 for predicting no change"}}, "known_limit": "Against 12 measured cases on GaN and SiC, ten of this method's conduction edges were within about 0.8 eV, as often high as low. MgO's was about 3 eV too low, and that of an oxide of Al and Ti 1.5 eV too high. So a change in the barrier for electrons between insulators was no better than predicting none.", "caveats": ["By our own rule, a cell is partly crystallised if its cations' strongest Bragg peak is over half a perfect crystal's. Glassy ones have 0.15 to 0.4 of it, and some lie between.", "The hybrid's gaps of these glasses can miss those of real films by about 2 eV either way. Silica's is 9.9 eV against a measured 8.9 (Afanas'ev and Stesmans, 2000), and MgO's barriers on GaN are 2.3 eV for holes and 0.1 for electrons, against a measured 1.2 and 2.8 (Supardan and colleagues, 2019)."], "quench_ps": 13.8, "partly_crystallised": false, "strongest_bragg_peak_of_the_cations": 0.228, "barriers_ev": {"electrons": 2.707, "holes": 1.177}, "r2scan_gap_at_one_k_point_ev": 2.403, "largest_force_left_ev_angstrom": 0.145, "structure_from_learned_potential": {"lattice_angstrom": [[9.567, 5.524, 0.0], [-9.567, 5.524, 0.0], [0.0, 0.0, 46.927]], "sites_fractional": [["Ga", 0.0007, 0.497, 0.5976], ["Ga", 0.1693, 0.8333, 0.5968], ["Ga", 0.9968, 0.0001, 0.5961], ["Ga", 0.1669, 0.332, 0.597], ["Ga", 0.3314, 0.6662, 0.5983], ["Ga", 0.3283, 0.167, 0.5957], ["Ga", 0.4956, 0.4991, 0.596], ["Ga", 0.665, 0.8315, 0.5971], ["Ga", 0.5024, 0.9952, 0.5956], ["Ga", 0.6614, 0.3286, 0.597], ["Ga", 0.8283, 0.659, 0.6], ["Ga", 0.8332, 0.1648, 0.5997], ["N", 0.165, 0.6653, 0.5838], ["N", 0.3368, 0.0026, 0.584], ["N", 0.165, 0.1658, 0.5822], ["N", 0.3307, 0.499, 0.5834], ["N", 0.4974, 0.829, 0.5831], ["N", 0.4964, 0.332, 0.5832], ["N", 0.667, 0.6654, 0.5846], ["N", 0.8303, 0.9992, 0.5835], ["N", 0.6674, 0.1665, 0.5842], ["N", 0.8314, 0.4958, 0.5849], ["N", 0.9961, 0.8281, 0.5862], ["N", 0.9983, 0.3281, 0.5846], ["Ga", 0.1668, 0.6661, 0.5425], ["Ga", 0.3341, 0.0006, 0.5422], ["Ga", 0.1666, 0.1671, 0.5416], ["Ga", 0.3328, 0.4999, 0.5422], ["Ga", 0.4995, 0.8321, 0.5421], ["Ga", 0.4996, 0.3332, 0.5419], ["Ga", 0.6674, 0.667, 0.5427], ["Ga", 0.8327, 0.0006, 0.5425], ["Ga", 0.6676, 0.1671, 0.5425], ["Ga", 0.8334, 0.4998, 0.543], ["Ga", 0.999, 0.8322, 0.5432], ["Ga", 0.9994, 0.3319, 0.5429], ["N", 0.0, 0.5, 0.5289], ["N", 0.1667, 0.8333, 0.5289], ["N", 0.0, 0.0, 0.5289], ["N", 0.1667, 0.3333, 0.5289], ["N", 0.3333, 0.6667, 0.5289], ["N", 0.3333, 0.1667, 0.5289], ["N", 0.5, 0.5, 0.5289], ["N", 0.6667, 0.8333, 0.5289], ["N", 0.5, 0.0, 0.5289], ["N", 0.6667, 0.3333, 0.5289], ["N", 0.8333, 0.6667, 0.5289], ["N", 0.8333, 0.1667, 0.5289], ["Ga", 0.0, 0.5, 0.4872], ["Ga", 0.1667, 0.8333, 0.4872], ["Ga", 0.0, 0.0, 0.4872], ["Ga", 0.1667, 0.3333, 0.4872], ["Ga", 0.3333, 0.6667, 0.4872], ["Ga", 0.3333, 0.1667, 0.4872], ["Ga", 0.5, 0.5, 0.4872], ["Ga", 0.6667, 0.8333, 0.4872], ["Ga", 0.5, 0.0, 0.4872], ["Ga", 0.6667, 0.3333, 0.4872], ["Ga", 0.8333, 0.6667, 0.4872], ["Ga", 0.8333, 0.1667, 0.4872], ["N", 0.1667, 0.6667, 0.4736], ["N", 0.3333, 1.0, 0.4736], ["N", 0.1667, 0.1667, 0.4736], ["N", 0.3333, 0.5, 0.4736], ["N", 0.5, 0.8333, 0.4736], ["N", 0.5, 0.3333, 0.4736], ["N", 0.6667, 0.6667, 0.4736], ["N", 0.8333, 1.0, 0.4736], ["N", 0.6667, 0.1667, 0.4736], ["N", 0.8333, 0.5, 0.4736], ["N", 0.0, 0.8333, 0.4736], ["N", 1.0, 0.3333, 0.4736], ["Ga", 0.1667, 0.6667, 0.4319], ["Ga", 0.3333, 1.0, 0.4319], ["Ga", 0.1667, 0.1667, 0.4319], ["Ga", 0.3333, 0.5, 0.4319], ["Ga", 0.5, 0.8333, 0.4319], ["Ga", 0.5, 0.3333, 0.4319], ["Ga", 0.6667, 0.6667, 0.4319], ["Ga", 0.8333, 1.0, 0.4319], ["Ga", 0.6667, 0.1667, 0.4319], ["Ga", 0.8333, 0.5, 0.4319], ["Ga", 0.0, 0.8333, 0.4319], ["Ga", 1.0, 0.3333, 0.4319], ["N", 0.0, 0.5, 0.4182], ["N", 0.1667, 0.8333, 0.4182], ["N", 0.0, 0.0, 0.4182], ["N", 0.1667, 0.3333, 0.4182], ["N", 0.3333, 0.6667, 0.4182], ["N", 0.3333, 0.1667, 0.4182], ["N", 0.5, 0.5, 0.4182], ["N", 0.6667, 0.8333, 0.4182], ["N", 0.5, 0.0, 0.4182], ["N", 0.6667, 0.3333, 0.4182], ["N", 0.8333, 0.6667, 0.4182], ["N", 0.8333, 0.1667, 0.4182], ["Ga", 0.0, 0.5, 0.3765], ["Ga", 0.1667, 0.8333, 0.3765], ["Ga", 0.0, 0.0, 0.3765], ["Ga", 0.1667, 0.3333, 0.3765], ["Ga", 0.3333, 0.6667, 0.3765], ["Ga", 0.3333, 0.1667, 0.3765], ["Ga", 0.5, 0.5, 0.3765], ["Ga", 0.6667, 0.8333, 0.3765], ["Ga", 0.5, 0.0, 0.3765], ["Ga", 0.6667, 0.3333, 0.3765], ["Ga", 0.8333, 0.6667, 0.3765], ["Ga", 0.8333, 0.1667, 0.3765], ["N", 0.1667, 0.6667, 0.3629], ["N", 0.3333, 1.0, 0.3629], ["N", 0.1667, 0.1667, 0.3629], ["N", 0.3333, 0.5, 0.3629], ["N", 0.5, 0.8333, 0.3629], ["N", 0.5, 0.3333, 0.3629], ["N", 0.6667, 0.6667, 0.3629], ["N", 0.8333, 1.0, 0.3629], ["N", 0.6667, 0.1667, 0.3629], ["N", 0.8333, 0.5, 0.3629], ["N", 0.0, 0.8333, 0.3629], ["N", 1.0, 0.3333, 0.3629], ["H", 0.3333, 1.0, 0.3411], ["H", 0.1667, 0.1667, 0.3411], ["H", 0.3333, 0.5, 0.3411], ["H", 0.5, 0.8333, 0.3411], ["H", 0.6667, 0.6667, 0.3411], ["H", 0.6667, 0.1667, 0.3411], ["H", 0.8333, 0.5, 0.3411], ["H", 0.0, 0.8333, 0.3411], ["H", 1.0, 0.3333, 0.3411], ["Ga", 0.9957, 0.4921, 0.9975], ["Ga", 0.1675, 0.8308, 0.0016], ["Ga", 0.0084, 0.0013, 0.0018], ["Ga", 0.1656, 0.329, 0.0017], ["Ga", 0.334, 0.6595, 0.0009], ["Ga", 0.3489, 0.1726, 0.0006], ["Ga", 0.4966, 0.4974, 0.0004], ["Ga", 0.6716, 0.8287, 0.9975], ["Ga", 0.5027, 0.9967, 0.9992], ["Ga", 0.6454, 0.3189, 0.0015], ["Ga", 0.8358, 0.6658, 0.0029], ["Ga", 0.8315, 0.1632, 0.9982], ["N", 0.1654, 0.6609, 0.0125], ["N", 0.3358, 0.9971, 0.0128], ["N", 0.1767, 0.1677, 0.014], ["N", 0.3326, 0.4974, 0.015], ["N", 0.5015, 0.8284, 0.0127], ["N", 0.499, 0.3412, 0.0174], ["N", 0.6655, 0.6622, 0.0136], ["N", 0.836, 0.9983, 0.0123], ["N", 0.6656, 0.1633, 0.0137], ["N", 0.8256, 0.4895, 0.0117], ["N", 0.0038, 0.8314, 0.0162], ["N", 0.9963, 0.3283, 0.0131], ["Ga", 0.1664, 0.6654, 0.0549], ["Ga", 0.3341, 0.9999, 0.0551], ["Ga", 0.1687, 0.1672, 0.0555], ["Ga", 0.3338, 0.4997, 0.0559], ["Ga", 0.5007, 0.8328, 0.0546], ["Ga", 0.4999, 0.3348, 0.0573], ["Ga", 0.6657, 0.666, 0.0552], ["Ga", 0.8331, 0.9996, 0.0545], ["Ga", 0.6669, 0.166, 0.0552], ["Ga", 0.8324, 0.498, 0.0546], ["Ga", 0.0008, 0.8335, 0.0566], ["Ga", 0.9989, 0.3325, 0.0548], ["N", 0.0, 0.5, 0.069], ["N", 0.1667, 0.8333, 0.069], ["N", 0.0, 0.0, 0.069], ["N", 0.1667, 0.3333, 0.069], ["N", 0.3333, 0.6667, 0.069], ["N", 0.3333, 0.1667, 0.069], ["N", 0.5, 0.5, 0.069], ["N", 0.6667, 0.8333, 0.069], ["N", 0.5, 0.0, 0.069], ["N", 0.6667, 0.3333, 0.069], ["N", 0.8333, 0.6667, 0.069], ["N", 0.8333, 0.1667, 0.069], ["Ga", 0.0, 0.5, 0.1107], ["Ga", 0.1667, 0.8333, 0.1107], ["Ga", 0.0, 0.0, 0.1107], ["Ga", 0.1667, 0.3333, 0.1107], ["Ga", 0.3333, 0.6667, 0.1107], ["Ga", 0.3333, 0.1667, 0.1107], ["Ga", 0.5, 0.5, 0.1107], ["Ga", 0.6667, 0.8333, 0.1107], ["Ga", 0.5, 0.0, 0.1107], ["Ga", 0.6667, 0.3333, 0.1107], ["Ga", 0.8333, 0.6667, 0.1107], ["Ga", 0.8333, 0.1667, 0.1107], ["N", 0.1667, 0.6667, 0.1243], ["N", 0.3333, 1.0, 0.1243], ["N", 0.1667, 0.1667, 0.1243], ["N", 0.3333, 0.5, 0.1243], ["N", 0.5, 0.8333, 0.1243], ["N", 0.5, 0.3333, 0.1243], ["N", 0.6667, 0.6667, 0.1243], ["N", 0.8333, 1.0, 0.1243], ["N", 0.6667, 0.1667, 0.1243], ["N", 0.8333, 0.5, 0.1243], ["N", 0.0, 0.8333, 0.1243], ["N", 1.0, 0.3333, 0.1243], ["Ga", 0.1667, 0.6667, 0.166], ["Ga", 0.3333, 1.0, 0.166], ["Ga", 0.1667, 0.1667, 0.166], ["Ga", 0.3333, 0.5, 0.166], ["Ga", 0.5, 0.8333, 0.166], ["Ga", 0.5, 0.3333, 0.166], ["Ga", 0.6667, 0.6667, 0.166], ["Ga", 0.8333, 1.0, 0.166], ["Ga", 0.6667, 0.1667, 0.166], ["Ga", 0.8333, 0.5, 0.166], ["Ga", 0.0, 0.8333, 0.166], ["Ga", 1.0, 0.3333, 0.166], ["N", 0.0, 0.5, 0.1797], ["N", 0.1667, 0.8333, 0.1797], ["N", 0.0, 0.0, 0.1797], ["N", 0.1667, 0.3333, 0.1797], ["N", 0.3333, 0.6667, 0.1797], ["N", 0.3333, 0.1667, 0.1797], ["N", 0.5, 0.5, 0.1797], ["N", 0.6667, 0.8333, 0.1797], ["N", 0.5, 0.0, 0.1797], ["N", 0.6667, 0.3333, 0.1797], ["N", 0.8333, 0.6667, 0.1797], ["N", 0.8333, 0.1667, 0.1797], ["Ga", 0.0, 0.5, 0.2214], ["Ga", 0.1667, 0.8333, 0.2214], ["Ga", 0.0, 0.0, 0.2214], ["Ga", 0.1667, 0.3333, 0.2214], ["Ga", 0.3333, 0.6667, 0.2214], ["Ga", 0.3333, 0.1667, 0.2214], ["Ga", 0.5, 0.5, 0.2214], ["Ga", 0.6667, 0.8333, 0.2214], ["Ga", 0.5, 0.0, 0.2214], ["Ga", 0.6667, 0.3333, 0.2214], ["Ga", 0.8333, 0.6667, 0.2214], ["Ga", 0.8333, 0.1667, 0.2214], ["N", 0.1667, 0.6667, 0.235], ["N", 0.3333, 1.0, 0.235], ["N", 0.1667, 0.1667, 0.235], ["N", 0.3333, 0.5, 0.235], ["N", 0.5, 0.8333, 0.235], ["N", 0.5, 0.3333, 0.235], ["N", 0.6667, 0.6667, 0.235], ["N", 0.8333, 1.0, 0.235], ["N", 0.6667, 0.1667, 0.235], ["N", 0.8333, 0.5, 0.235], ["N", 0.0, 0.8333, 0.235], ["N", 1.0, 0.3333, 0.235], ["H", 0.3333, 1.0, 0.2568], ["H", 0.1667, 0.1667, 0.2568], ["H", 0.3333, 0.5, 0.2568], ["H", 0.5, 0.8333, 0.2568], ["H", 0.6667, 0.6667, 0.2568], ["H", 0.6667, 0.1667, 0.2568], ["H", 0.8333, 0.5, 0.2568], ["H", 0.0, 0.8333, 0.2568], ["H", 1.0, 0.3333, 0.2568], ["Si", 0.6332, 0.4713, 0.6478], ["O", 0.9233, 0.2039, 0.7117], ["O", 0.1504, 0.8216, 0.9604], ["O", 0.0105, 0.8245, 0.7748], ["Si", 0.032, 0.4961, 0.6687], ["O", 0.8349, 0.5548, 0.7342], ["O", 0.0334, 0.6084, 0.9065], ["O", 0.0022, 0.5032, 0.9584], ["O", 0.519, 0.526, 0.865], ["O", 0.8379, 0.2439, 0.7757], ["Si", 0.6644, 0.0994, 0.9408], ["Sc", 0.9054, 0.122, 0.7488], ["O", 0.4126, 0.8502, 0.8406], ["O", 0.0544, 0.691, 0.8523], ["Sc", 0.1816, 0.6787, 0.9361], ["O", 0.9461, 0.382, 0.8428], ["Sc", 0.9754, 0.4087, 0.8012], ["O", 0.2008, 0.3235, 0.6365], ["Sc", 0.4412, 0.0336, 0.7196], ["O", 0.346, 0.7817, 0.9132], ["O", 0.0902, 0.6628, 0.6763], ["O", 0.1819, 0.6203, 0.7359], ["O", 0.7383, 0.1296, 0.8606], ["Sc", 0.1664, 0.0248, 0.7721], ["O", 0.1475, 0.4077, 0.8006], ["Sc", 0.5335, 0.3242, 0.9339], ["O", 0.0055, 0.5935, 0.7914], ["O", 0.5057, 0.6298, 0.6923], ["O", 0.35, 0.3775, 0.6957], ["O", 0.6634, 0.2374, 0.9285], ["Sc", 0.3436, 0.5193, 0.6603], ["O", 0.7478, 0.921, 0.7469], ["Sc", 0.4983, 0.5826, 0.7808], ["O", 0.6304, 0.4795, 0.6826], ["Si", 0.8998, 0.2462, 0.865], ["Sc", 0.0421, 0.6671, 0.7511], ["O", 0.8819, 0.4144, 0.6848], ["O", 0.6692, 0.987, 0.6835], ["O", 0.1274, 0.2913, 0.7508], ["Sc", 0.1255, 0.9879, 0.7071], ["O", 0.6116, 0.3211, 0.6362], ["O", 0.1473, 0.4559, 0.681], ["O", 0.0215, 0.0214, 0.7404], ["Sc", 0.5116, 0.8003, 0.9337], ["O", 0.4628, 0.6675, 0.8133], ["O", 0.224, 0.8584, 0.6342], ["Si", 0.6942, 0.4966, 0.7531], ["O", 0.7197, 0.4976, 0.9289], ["O", 0.4477, 0.6683, 0.7492], ["O", 0.7975, 0.1413, 0.6389], ["Sc", 0.8715, 0.6692, 0.692], ["O", 0.0095, 0.1897, 0.8596], ["Sc", 0.3287, 0.4055, 0.8766], ["O", 0.3326, 0.6245, 0.9597], ["O", 0.5618, 0.1019, 0.7886], ["Si", 0.0226, 0.8529, 0.9521], ["O", 0.0594, 0.0014, 0.9648], ["Si", 0.1963, 0.3153, 0.783], ["Si", 0.6688, 0.9891, 0.6488], ["Sc", 0.1408, 0.3082, 0.7077], ["O", 0.777, 0.722, 0.8828], ["O", 0.9393, 0.3448, 0.894], ["O", 0.7673, 0.7532, 0.7085], ["O", 0.1774, 0.3433, 0.9634], ["Si", 0.3134, 0.4655, 0.9484], ["O", 0.2862, 0.5762, 0.8588], ["Sc", 0.8593, 0.8161, 0.7469], ["O", 0.3622, 0.3831, 0.782], ["O", 0.2814, 0.9492, 0.6843], ["O", 0.7855, 0.603, 0.639], ["O", 0.5549, 0.4622, 0.734], ["Sc", 0.6159, 0.8215, 0.7129], ["O", 0.5473, 0.1606, 0.6871], ["Sc", 0.5524, 0.9928, 0.8742], ["O", 0.4938, 0.2241, 0.9716], ["Si", 0.4232, 0.7071, 0.8431], ["O", 0.7034, 0.6239, 0.7727], ["O", 0.3001, 0.2324, 0.8533], ["O", 0.0172, 0.0494, 0.6332], ["Si", 0.6149, 0.6771, 0.8789], ["O", 0.4412, 0.0874, 0.8719], ["O", 0.1342, 0.1485, 0.6821], ["Sc", 0.8697, 0.4275, 0.9255], ["O", 0.4559, 0.4628, 0.96], ["Sc", 0.7494, 0.6955, 0.9302], ["O", 0.5712, 0.678, 0.9121], ["O", 0.0242, 0.849, 0.67], ["Sc", 0.0968, 0.0895, 0.8415], ["O", 0.3396, 0.6506, 0.6362], ["O", 0.6657, 0.7962, 0.9594], ["O", 0.2863, 0.0527, 0.7374], ["Sc", 0.0469, 0.7772, 0.8147], ["O", 0.2309, 0.9622, 0.8077], ["O", 0.5277, 0.9965, 0.636], ["Si", 0.1536, 0.8221, 0.665], ["O", 0.6672, 0.8551, 0.6355], ["O", 0.674, 0.3607, 0.7705], ["Sc", 0.7586, 0.2137, 0.6951], ["Sc", 0.0851, 0.5471, 0.8701], ["O", 0.167, 0.0061, 0.8779], ["O", 0.5315, 0.9831, 0.9606], ["Sc", 0.9948, 0.8069, 0.877], ["Si", 0.3415, 0.7295, 0.7446], ["O", 0.9697, 0.8313, 0.9198], ["O", 0.5043, 0.4919, 0.6361], ["O", 0.9744, 0.8806, 0.8382], ["O", 0.8073, 0.1623, 0.9593], ["O", 0.5681, 0.7825, 0.8636], ["Si", 0.1579, 0.165, 0.6478], ["O", 0.3232, 0.8138, 0.7713], ["O", 0.2931, 0.4578, 0.9147], ["O", 0.3823, 0.2518, 0.9039], ["O", 0.2962, 0.1517, 0.6368], ["O", 0.4348, 0.8487, 0.7201], ["Sc", 0.3973, 0.9404, 0.804], ["Si", 0.6793, 0.2146, 0.7682], ["Si", 0.5105, 0.4902, 0.7028], ["O", 0.0211, 0.7912, 0.7216], ["O", 0.8773, 0.7217, 0.9656], ["O", 0.1229, 0.1542, 0.7969], ["Si", 0.3289, 0.1373, 0.8775], ["Sc", 0.4319, 0.0924, 0.6543], ["O", 0.0116, 0.4759, 0.6352], ["O", 0.6522, 0.1593, 0.7351], ["O", 0.6405, 0.9941, 0.914]]}, "structure_after_r2scan": {"lattice_angstrom": [[9.567, 5.524, 0.0], [-9.567, 5.524, 0.0], [0.0, 0.0, 46.927]], "sites_fractional": [["Ga", 0.0005, 0.5, 0.598], ["Ga", 0.1687, 0.8347, 0.5975], ["Ga", 0.9966, 0.0028, 0.5965], ["Ga", 0.1668, 0.335, 0.5971], ["Ga", 0.3313, 0.6689, 0.5982], ["Ga", 0.3275, 0.1688, 0.5961], ["Ga", 0.4949, 0.5014, 0.5963], ["Ga", 0.6647, 0.8346, 0.5978], ["Ga", 0.5019, 0.998, 0.5963], ["Ga", 0.6611, 0.3317, 0.5978], ["Ga", 0.8279, 0.6619, 0.6], ["Ga", 0.8327, 0.1667, 0.5997], ["N", 0.1648, 0.6678, 0.5838], ["N", 0.336, 0.0044, 0.5844], ["N", 0.1651, 0.1685, 0.5823], ["N", 0.3307, 0.5014, 0.5835], ["N", 0.498, 0.8324, 0.5833], ["N", 0.496, 0.334, 0.5835], ["N", 0.6662, 0.6681, 0.5848], ["N", 0.8301, 0.0011, 0.5836], ["N", 0.6667, 0.1693, 0.5844], ["N", 0.8308, 0.4981, 0.5851], ["N", 0.9963, 0.8308, 0.5864], ["N", 0.9981, 0.3312, 0.5849], ["Ga", 0.1667, 0.6666, 0.5426], ["Ga", 0.3341, 0.0008, 0.5425], ["Ga", 0.1667, 0.1674, 0.5417], ["Ga", 0.3328, 0.5002, 0.5423], ["Ga", 0.4997, 0.8327, 0.5423], ["Ga", 0.4996, 0.3334, 0.5422], ["Ga", 0.6673, 0.6676, 0.5429], ["Ga", 0.8326, 0.0006, 0.5426], ["Ga", 0.6675, 0.1675, 0.5428], ["Ga", 0.8332, 0.4999, 0.5431], ["Ga", 0.9989, 0.8324, 0.5434], ["Ga", 0.9993, 0.3323, 0.543], ["N", 0.0, 0.5, 0.5289], ["N", 0.1667, 0.8333, 0.5289], ["N", 0.0, 0.0, 0.5289], ["N", 0.1667, 0.3333, 0.5289], ["N", 0.3333, 0.6667, 0.5289], ["N", 0.3333, 0.1667, 0.5289], ["N", 0.5, 0.5, 0.5289], ["N", 0.6667, 0.8333, 0.5289], ["N", 0.5, 0.0, 0.5289], ["N", 0.6667, 0.3333, 0.5289], ["N", 0.8333, 0.6667, 0.5289], ["N", 0.8333, 0.1667, 0.5289], ["Ga", 0.0, 0.5, 0.4872], ["Ga", 0.1667, 0.8333, 0.4872], ["Ga", 0.0, 0.0, 0.4872], ["Ga", 0.1667, 0.3333, 0.4872], ["Ga", 0.3333, 0.6667, 0.4872], ["Ga", 0.3333, 0.1667, 0.4872], ["Ga", 0.5, 0.5, 0.4872], ["Ga", 0.6667, 0.8333, 0.4872], ["Ga", 0.5, 0.0, 0.4872], ["Ga", 0.6667, 0.3333, 0.4872], ["Ga", 0.8333, 0.6667, 0.4872], ["Ga", 0.8333, 0.1667, 0.4872], ["N", 0.1667, 0.6667, 0.4736], ["N", 0.3333, 1.0, 0.4736], ["N", 0.1667, 0.1667, 0.4736], ["N", 0.3333, 0.5, 0.4736], ["N", 0.5, 0.8333, 0.4736], ["N", 0.5, 0.3333, 0.4736], ["N", 0.6667, 0.6667, 0.4736], ["N", 0.8333, 1.0, 0.4736], ["N", 0.6667, 0.1667, 0.4736], ["N", 0.8333, 0.5, 0.4736], ["N", 0.0, 0.8333, 0.4736], ["N", 1.0, 0.3333, 0.4736], ["Ga", 0.1667, 0.6667, 0.4319], ["Ga", 0.3333, 1.0, 0.4319], ["Ga", 0.1667, 0.1667, 0.4319], ["Ga", 0.3333, 0.5, 0.4319], ["Ga", 0.5, 0.8333, 0.4319], ["Ga", 0.5, 0.3333, 0.4319], ["Ga", 0.6667, 0.6667, 0.4319], ["Ga", 0.8333, 1.0, 0.4319], ["Ga", 0.6667, 0.1667, 0.4319], ["Ga", 0.8333, 0.5, 0.4319], ["Ga", 0.0, 0.8333, 0.4319], ["Ga", 1.0, 0.3333, 0.4319], ["N", 0.0, 0.5, 0.4182], ["N", 0.1667, 0.8333, 0.4182], ["N", 0.0, 0.0, 0.4182], ["N", 0.1667, 0.3333, 0.4182], ["N", 0.3333, 0.6667, 0.4182], ["N", 0.3333, 0.1667, 0.4182], ["N", 0.5, 0.5, 0.4182], ["N", 0.6667, 0.8333, 0.4182], ["N", 0.5, 0.0, 0.4182], ["N", 0.6667, 0.3333, 0.4182], ["N", 0.8333, 0.6667, 0.4182], ["N", 0.8333, 0.1667, 0.4182], ["Ga", 0.0, 0.5, 0.3765], ["Ga", 0.1667, 0.8333, 0.3765], ["Ga", 0.0, 0.0, 0.3765], ["Ga", 0.1667, 0.3333, 0.3765], ["Ga", 0.3333, 0.6667, 0.3765], ["Ga", 0.3333, 0.1667, 0.3765], ["Ga", 0.5, 0.5, 0.3765], ["Ga", 0.6667, 0.8333, 0.3765], ["Ga", 0.5, 0.0, 0.3765], ["Ga", 0.6667, 0.3333, 0.3765], ["Ga", 0.8333, 0.6667, 0.3765], ["Ga", 0.8333, 0.1667, 0.3765], ["N", 0.1667, 0.6667, 0.3629], ["N", 0.3333, 1.0, 0.3629], ["N", 0.1667, 0.1667, 0.3629], ["N", 0.3333, 0.5, 0.3629], ["N", 0.5, 0.8333, 0.3629], ["N", 0.5, 0.3333, 0.3629], ["N", 0.6667, 0.6667, 0.3629], ["N", 0.8333, 1.0, 0.3629], ["N", 0.6667, 0.1667, 0.3629], ["N", 0.8333, 0.5, 0.3629], ["N", 0.0, 0.8333, 0.3629], ["N", 1.0, 0.3333, 0.3629], ["H", 0.3333, 1.0, 0.3411], ["H", 0.1667, 0.1667, 0.3411], ["H", 0.3333, 0.5, 0.3411], ["H", 0.5, 0.8333, 0.3411], ["H", 0.6667, 0.6667, 0.3411], ["H", 0.6667, 0.1667, 0.3411], ["H", 0.8333, 0.5, 0.3411], ["H", 0.0, 0.8333, 0.3411], ["H", 1.0, 0.3333, 0.3411], ["Ga", 0.9966, 0.4941, 0.9974], ["Ga", 0.1683, 0.8337, 0.0016], ["Ga", 0.0097, 0.0045, 0.0021], ["Ga", 0.1671, 0.3312, 0.0011], ["Ga", 0.3358, 0.6611, 0.0004], ["Ga", 0.3506, 0.1748, 0.0004], ["Ga", 0.4976, 0.4986, 0.0003], ["Ga", 0.6723, 0.831, 0.9972], ["Ga", 0.5044, 0.9996, 0.9988], ["Ga", 0.647, 0.3209, 0.0014], ["Ga", 0.8372, 0.6691, 0.0024], ["Ga", 0.8325, 0.1641, 0.9983], ["N", 0.1671, 0.6634, 0.0121], ["N", 0.3374, 0.9994, 0.0128], ["N", 0.1785, 0.1708, 0.0141], ["N", 0.334, 0.4993, 0.0149], ["N", 0.5024, 0.8307, 0.0124], ["N", 0.5001, 0.3427, 0.0175], ["N", 0.6667, 0.6642, 0.0134], ["N", 0.837, 0.9997, 0.0126], ["N", 0.667, 0.165, 0.0138], ["N", 0.8272, 0.4926, 0.0115], ["N", 0.005, 0.8339, 0.0161], ["N", 0.9978, 0.3303, 0.0129], ["Ga", 0.1667, 0.6657, 0.0547], ["Ga", 0.3344, 0.0003, 0.055], ["Ga", 0.1692, 0.1679, 0.0554], ["Ga", 0.3339, 0.4999, 0.0558], ["Ga", 0.5007, 0.8331, 0.0544], ["Ga", 0.4999, 0.335, 0.0572], ["Ga", 0.6657, 0.6662, 0.055], ["Ga", 0.8331, 0.9998, 0.0546], ["Ga", 0.667, 0.1662, 0.0552], ["Ga", 0.8323, 0.4984, 0.0545], ["Ga", 0.0008, 0.8338, 0.0565], ["Ga", 0.9991, 0.3327, 0.0546], ["N", 0.0, 0.5, 0.069], ["N", 0.1667, 0.8333, 0.069], ["N", 0.0, 0.0, 0.069], ["N", 0.1667, 0.3333, 0.069], ["N", 0.3333, 0.6667, 0.069], ["N", 0.3333, 0.1667, 0.069], ["N", 0.5, 0.5, 0.069], ["N", 0.6667, 0.8333, 0.069], ["N", 0.5, 0.0, 0.069], ["N", 0.6667, 0.3333, 0.069], ["N", 0.8333, 0.6667, 0.069], ["N", 0.8333, 0.1667, 0.069], ["Ga", 0.0, 0.5, 0.1107], ["Ga", 0.1667, 0.8333, 0.1107], ["Ga", 0.0, 0.0, 0.1107], ["Ga", 0.1667, 0.3333, 0.1107], ["Ga", 0.3333, 0.6667, 0.1107], ["Ga", 0.3333, 0.1667, 0.1107], ["Ga", 0.5, 0.5, 0.1107], ["Ga", 0.6667, 0.8333, 0.1107], ["Ga", 0.5, 0.0, 0.1107], ["Ga", 0.6667, 0.3333, 0.1107], ["Ga", 0.8333, 0.6667, 0.1107], ["Ga", 0.8333, 0.1667, 0.1107], ["N", 0.1667, 0.6667, 0.1243], ["N", 0.3333, 1.0, 0.1243], ["N", 0.1667, 0.1667, 0.1243], ["N", 0.3333, 0.5, 0.1243], ["N", 0.5, 0.8333, 0.1243], ["N", 0.5, 0.3333, 0.1243], ["N", 0.6667, 0.6667, 0.1243], ["N", 0.8333, 1.0, 0.1243], ["N", 0.6667, 0.1667, 0.1243], ["N", 0.8333, 0.5, 0.1243], ["N", 0.0, 0.8333, 0.1243], ["N", 1.0, 0.3333, 0.1243], ["Ga", 0.1667, 0.6667, 0.166], ["Ga", 0.3333, 1.0, 0.166], ["Ga", 0.1667, 0.1667, 0.166], ["Ga", 0.3333, 0.5, 0.166], ["Ga", 0.5, 0.8333, 0.166], ["Ga", 0.5, 0.3333, 0.166], ["Ga", 0.6667, 0.6667, 0.166], ["Ga", 0.8333, 1.0, 0.166], ["Ga", 0.6667, 0.1667, 0.166], ["Ga", 0.8333, 0.5, 0.166], ["Ga", 0.0, 0.8333, 0.166], ["Ga", 1.0, 0.3333, 0.166], ["N", 0.0, 0.5, 0.1797], ["N", 0.1667, 0.8333, 0.1797], ["N", 0.0, 0.0, 0.1797], ["N", 0.1667, 0.3333, 0.1797], ["N", 0.3333, 0.6667, 0.1797], ["N", 0.3333, 0.1667, 0.1797], ["N", 0.5, 0.5, 0.1797], ["N", 0.6667, 0.8333, 0.1797], ["N", 0.5, 0.0, 0.1797], ["N", 0.6667, 0.3333, 0.1797], ["N", 0.8333, 0.6667, 0.1797], ["N", 0.8333, 0.1667, 0.1797], ["Ga", 0.0, 0.5, 0.2214], ["Ga", 0.1667, 0.8333, 0.2214], ["Ga", 0.0, 0.0, 0.2214], ["Ga", 0.1667, 0.3333, 0.2214], ["Ga", 0.3333, 0.6667, 0.2214], ["Ga", 0.3333, 0.1667, 0.2214], ["Ga", 0.5, 0.5, 0.2214], ["Ga", 0.6667, 0.8333, 0.2214], ["Ga", 0.5, 0.0, 0.2214], ["Ga", 0.6667, 0.3333, 0.2214], ["Ga", 0.8333, 0.6667, 0.2214], ["Ga", 0.8333, 0.1667, 0.2214], ["N", 0.1667, 0.6667, 0.235], ["N", 0.3333, 1.0, 0.235], ["N", 0.1667, 0.1667, 0.235], ["N", 0.3333, 0.5, 0.235], ["N", 0.5, 0.8333, 0.235], ["N", 0.5, 0.3333, 0.235], ["N", 0.6667, 0.6667, 0.235], ["N", 0.8333, 1.0, 0.235], ["N", 0.6667, 0.1667, 0.235], ["N", 0.8333, 0.5, 0.235], ["N", 0.0, 0.8333, 0.235], ["N", 1.0, 0.3333, 0.235], ["H", 0.3333, 1.0, 0.2568], ["H", 0.1667, 0.1667, 0.2568], ["H", 0.3333, 0.5, 0.2568], ["H", 0.5, 0.8333, 0.2568], ["H", 0.6667, 0.6667, 0.2568], ["H", 0.6667, 0.1667, 0.2568], ["H", 0.8333, 0.5, 0.2568], ["H", 0.0, 0.8333, 0.2568], ["H", 1.0, 0.3333, 0.2568], ["Si", 0.6317, 0.4799, 0.6483], ["O", 0.9211, 0.2178, 0.7127], ["O", 0.1515, 0.8285, 0.9604], ["O", 0.0159, 0.849, 0.775], ["Si", 0.0297, 0.5073, 0.6694], ["O", 0.8329, 0.5648, 0.7326], ["O", 0.0339, 0.6267, 0.907], ["O", 0.0027, 0.5082, 0.9585], ["O", 0.5079, 0.531, 0.8651], ["O", 0.8426, 0.2692, 0.7767], ["Si", 0.6674, 0.1039, 0.9407], ["Sc", 0.9066, 0.1432, 0.7506], ["O", 0.4299, 0.8671, 0.8401], ["O", 0.0614, 0.7119, 0.852], ["Sc", 0.1797, 0.6824, 0.9371], ["O", 0.966, 0.4067, 0.8438], ["Sc", 0.981, 0.4352, 0.8021], ["O", 0.1989, 0.3309, 0.6366], ["Sc", 0.4428, 0.0575, 0.7218], ["O", 0.3389, 0.7731, 0.913], ["O", 0.0854, 0.6726, 0.6782], ["O", 0.1942, 0.663, 0.7412], ["O", 0.7801, 0.1447, 0.861], ["Sc", 0.1677, 0.051, 0.7725], ["O", 0.1557, 0.4393, 0.7994], ["Sc", 0.5387, 0.3279, 0.9343], ["O", 0.9989, 0.6144, 0.7919], ["O", 0.5003, 0.6431, 0.6933], ["O", 0.349, 0.3887, 0.6962], ["O", 0.6751, 0.2471, 0.9291], ["Sc", 0.3409, 0.5287, 0.6607], ["O", 0.7492, 0.9439, 0.7479], ["Sc", 0.5035, 0.5963, 0.7807], ["O", 0.6286, 0.4951, 0.683], ["Si", 0.9359, 0.2748, 0.8657], ["Sc", 0.0353, 0.6863, 0.7516], ["O", 0.8781, 0.4203, 0.6844], ["O", 0.6673, 0.9987, 0.6841], ["O", 0.1277, 0.3134, 0.7508], ["Sc", 0.1243, 0.0022, 0.7077], ["O", 0.6114, 0.3299, 0.6369], ["O", 0.1457, 0.468, 0.6818], ["O", 0.0236, 0.0445, 0.7406], ["Sc", 0.5099, 0.8041, 0.9329], ["O", 0.4748, 0.6759, 0.8143], ["O", 0.2187, 0.8621, 0.6351], ["Si", 0.6978, 0.5165, 0.7527], ["O", 0.7241, 0.5058, 0.9288], ["O", 0.4544, 0.6958, 0.7517], ["O", 0.7977, 0.1472, 0.6387], ["Sc", 0.8646, 0.6865, 0.6924], ["O", 0.0658, 0.2428, 0.8608], ["Sc", 0.308, 0.412, 0.8731], ["O", 0.335, 0.6253, 0.9593], ["O", 0.5702, 0.1353, 0.792], ["Si", 0.0244, 0.8613, 0.9519], ["O", 0.0613, 0.0085, 0.9651], ["Si", 0.1973, 0.3393, 0.7828], ["Si", 0.6687, 0.9973, 0.6494], ["Sc", 0.1359, 0.3166, 0.7079], ["O", 0.7752, 0.7219, 0.8826], ["O", 0.961, 0.3673, 0.8948], ["O", 0.7597, 0.7669, 0.7104], ["O", 0.1814, 0.3466, 0.9629], ["Si", 0.3179, 0.4672, 0.9477], ["O", 0.2914, 0.5949, 0.8583], ["Sc", 0.8588, 0.8394, 0.7478], ["O", 0.3618, 0.3976, 0.7815], ["O", 0.2781, 0.9589, 0.6853], ["O", 0.7837, 0.6109, 0.6391], ["O", 0.5549, 0.4806, 0.7346], ["Sc", 0.6109, 0.8361, 0.7151], ["O", 0.5453, 0.1727, 0.6878], ["Sc", 0.5846, 0.0124, 0.8712], ["O", 0.4979, 0.2263, 0.9718], ["Si", 0.4332, 0.7214, 0.843], ["O", 0.7118, 0.6462, 0.772], ["O", 0.3185, 0.246, 0.8538], ["O", 0.0162, 0.0565, 0.6332], ["Si", 0.613, 0.679, 0.879], ["O", 0.4599, 0.0977, 0.8623], ["O", 0.1327, 0.1592, 0.682], ["Sc", 0.8731, 0.4407, 0.9249], ["O", 0.4595, 0.4649, 0.96], ["Sc", 0.7509, 0.7021, 0.93], ["O", 0.5726, 0.6836, 0.9123], ["O", 0.0217, 0.8604, 0.6704], ["Sc", 0.1197, 0.1038, 0.8405], ["O", 0.34, 0.6588, 0.636], ["O", 0.6653, 0.8015, 0.9592], ["O", 0.2837, 0.0711, 0.7379], ["Sc", 0.0464, 0.7981, 0.815], ["O", 0.2263, 0.9962, 0.8104], ["O", 0.5268, 0.0041, 0.6367], ["Si", 0.1501, 0.8313, 0.6662], ["O", 0.6664, 0.8625, 0.6362], ["O", 0.6778, 0.3855, 0.7715], ["Sc", 0.7554, 0.2242, 0.6963], ["Sc", 0.0978, 0.5757, 0.8711], ["O", 0.1861, 0.0115, 0.8753], ["O", 0.5317, 0.9876, 0.9599], ["Sc", 0.9986, 0.8209, 0.8773], ["Si", 0.3544, 0.7665, 0.7505], ["O", 0.9718, 0.8452, 0.9198], ["O", 0.5018, 0.4983, 0.6364], ["O", 0.9743, 0.8986, 0.8394], ["O", 0.8074, 0.1564, 0.9596], ["O", 0.5758, 0.7939, 0.8642], ["Si", 0.1565, 0.1725, 0.6478], ["O", 0.3502, 0.8552, 0.7778], ["O", 0.3007, 0.4534, 0.9139], ["O", 0.403, 0.2268, 0.9046], ["O", 0.2946, 0.1578, 0.6371], ["O", 0.4433, 0.8792, 0.7245], ["Sc", 0.4055, 0.9863, 0.8107], ["Si", 0.6833, 0.2397, 0.7699], ["Si", 0.508, 0.505, 0.7034], ["O", 0.0114, 0.8085, 0.7223], ["O", 0.8795, 0.7288, 0.9652], ["O", 0.1201, 0.1789, 0.7971], ["Si", 0.3493, 0.1422, 0.8749], ["Sc", 0.4294, 0.0981, 0.6554], ["O", 0.0161, 0.4928, 0.6357], ["O", 0.6518, 0.1816, 0.737], ["O", 0.6382, 0.0013, 0.9129]]}, "definitions": "The barrier for holes is the channel's valence edge less the insulator's, and that for electrons is the insulator's conduction edge less the channel's. By our own rule, the glass's valence edge passes over one filled level for every 20 anions, which in oxides usually puts it 0.2 to 0.7 eV under the highest, and with nitrogen can put it further. Its conduction edge passes over up to as many empty levels that are spread over fewer than ten atoms.", "run_times": ["r²SCAN and HSE06 on the channel's crystal (4 atoms): 11 s on 16 vCPUs (Intel Xeon).", "melt, quench and vibrations of the glass with PET-MAD, 6 runs (108 atoms): 976 to 2,361 s each on 4 vCPUs (AMD EPYC, Intel Xeon).", "r²SCAN relaxation of the glass in the DFT code, 6 runs (108 atoms): 105 to 557 s each on 16 vCPUs (AMD EPYC, Intel Xeon).", "levels of the glass in the DFT code, once with HSE06 and twice with dielectric-dependent PBE0, 6 runs (108 atoms): 223 to 431 s each on 16 vCPUs (AMD EPYC).", "melt and quench of the insulator on the channel with PET-MAD, 10 runs (293 atoms): 768 to 1,494 s each on 16 vCPUs (AMD EPYC, Intel Xeon).", "r²SCAN relaxation of the stack in the DFT code, 10 runs (383 atoms): 377 to 1,167 s each on 16 vCPUs (AMD EPYC, Intel Xeon)."]}